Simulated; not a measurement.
{"formula": "Fe6RhPd", "space_group": "Cmmm", "property": "Bader charges", "method": {"name": "r²SCAN, with Bader's analysis of the density", "program": "our DFT code", "known_error": "In our tests on over 100 crystals, our DFT code's and VASP's mean charges of an element differed by 0.01 e in the median, and by about 0.3 e at most, in perchlorates, where our DFT code's match a calculation with all the electrons."}, "notes": ["Sites are numbered by element in the order of the structure's list, and are given only where an element's atoms differ by 0.05 e or more.", "A Bader charge is not an oxidation state: in a salt it's usually smaller, and in an alloy it also counts how the atoms share the space.", "Our own script averages the atoms' charges, and gives any maximum of the density on a bond between two like atoms of a non-metal or metalloid to those atoms.", "Electrons between the atoms, as in an electride, count as an atom's unless the density has a maximum there.", "The remaining notes are on the crystal's structure and ground state.", "r²SCAN puts the magnetic metals Cr, Fe and Co too low in energy beside many of their compounds, so one that has been made can seem unstable, most of all where that element is among its competing phases.", "r²SCAN can give a metal moments that are too large, or that the real one lacks, and can choose the wrong order."], "caution": "The crystal's structure or ground state is in some doubt; see the notes after the results.", "structure": {"cell": {"a": 5.849, "b": 8.357, "c": 4.177}, "sites": [["Fe", "4e", 0.25, 0.25, 0], ["Fe", "4h", 0.2436, 0, 0.5], ["Fe", "4j", 0, 0.2515, 0.5], ["Rh", "2a", 0, 0, 0], ["Pd", "2b", 0.5, 0, 0]], "relaxed_in": "r²SCAN", "starting_structure": "a calculated one from the Alexandria database"}, "values": {"mean_charges_e": {"Fe": 0.27, "Rh": -0.83, "Pd": -0.81}, "charges_of_unlike_sites_e": {"Fe1": 0.37, "Fe2": 0.37, "Fe3": 0.09}, "mean_basin_volumes_Å3": {"Fe": 11.5, "Rh": 16.6, "Pd": 16.5}}, "ground_state": {"method": "r²SCAN", "program": "our DFT code", "energy_above_hull_meV_per_atom": 47, "magnetic_order": "ferromagnetic"}, "notes_on_the_results": {"notes": ["The remaining notes are on the crystal's structure and ground state.", "The ground state leaves out spin–orbit coupling, which is strong on Rh, and can change or remove the moments, and with them the order and any gap."]}, "run_times": {"this_property": ["Our DFT code, r²SCAN single point with Bader charges (8 atoms, 864 k-points, spin-polarised): 44 s on 16 vCPUs (Intel Xeon)."]}}